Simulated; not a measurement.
{"formula": "KPuTe4", "space_group": "P4/nbm", "property": "electric field gradients and quadrupole couplings", "method": {"name": "r²SCAN+rVV10", "program": "dft", "known_error": "In our tests on 74 crystals, none a known magnet or with a U, 83 quadrupole couplings lay typically 10% from the measured ones, but small ones can be far off, and in four salts with nearly degenerate d orbitals Fe's Mössbauer splittings were mostly 1.6 to 3 times too large."}, "notes": ["The gradients are for atoms at rest. Vzz is the tensor's principal value of largest size. A coupling is the size of eQVzz/h, for the isotope's tabulated quadrupole moment Q (Stone, IAEA, INDC(NDS)-0833, 2021).", "Spin–orbit coupling is left out, which can move the gradients at and beside Pu and Te. In our tests it moved some heavy elements' by next to nothing, and Bi's in Bi₂Se₃ by over half.", "The gradients are those of the magnetic state, whose order, uneven filling of the orbitals or slight distortion can give a site a gradient or an asymmetry that the structure's symmetry forbids. Where it makes a site's atoms differ, the largest is given. An NQR line leaves out the hyperfine field of that order, which would split it.", "The remaining notes are on the crystal's structure and ground state.", "A partly filled 5f shell has several states in r²SCAN, and a calculation can end in one that is up to 0.1 eV per atom above the lowest, with another gap and another ranking of the magnetic orders.", "With moments on an open 5f shell, the gap in r²SCAN+rVV10 was typically one to two thirds of HSE06's in our tests, both without spin–orbit coupling, which may narrow them.", "With spin–orbit coupling a gap in r²SCAN+rVV10 is usually too narrow, so it needn't be nearer the real one than the gap without.", "r²SCAN+rVV10 can choose the wrong magnetic order, or give one to a crystal that really has none."], "caution": "The crystal's structure or ground state is in some doubt; see the notes after the results.", "structure": {"origin_choice": 2, "cell": {"a": 6.883, "c": 8.682}, "sites": [["K", "2a", 0.25, 0.25, 0], ["Pu", "2b", 0.25, 0.25, 0.5], ["Te", "8m", 0.1067, 0.8933, 0.2835]], "relaxed_in": "r²SCAN+rVV10", "starting_structure": "a calculated one from the Alexandria database"}, "values": {"sites": {"K": {"Vzz_1e21_V_per_m2": -0.39, "asymmetry": 0.02, "Vzz_axis": "along c", "isotope": "39K", "quadrupole_coupling_size_MHz": 0.564, "highest_NQR_line_MHz": 0.282}, "Pu": {"Vzz_1e21_V_per_m2": null}, "Te": {"Vzz_1e21_V_per_m2": 70.6, "asymmetry": 0.25}}}, "ground_state": {"method": "r²SCAN+rVV10", "program": "dft", "energy_above_hull_meV_per_atom": 0, "magnetic_order": "antiferromagnetic"}, "notes_on_the_results": {"notes": ["In 10²¹ V/m², Vzz comes out as +14.2 (asymmetry 0.60) at Pu. That isn't given as a value, since the f shell may be partly filled, and this calculation can't be relied on for which of its orbitals are filled.", "The remaining notes are on the crystal's structure and ground state.", "The ground state's moments on plutonium are the spins alone, without the orbital moments that spin–orbit coupling brings. The real moments on plutonium, and their order, may be quite different, or they may vanish.", "The ground state's band edges weren't searched for again with spin–orbit coupling, so its gap with that may be too wide."]}, "run_times": {"this_property": ["r²SCAN+rVV10 single point with electric field gradients (24 atoms, 54 k-points, spin-polarised): 9.9 min on 16 vCPUs (Intel Xeon)."]}}